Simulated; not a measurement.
{"formula": "CaSn3", "space_group": "Pm-3m", "property": "electric field gradients and quadrupole couplings", "method": {"name": "r²SCAN", "program": "dft", "known_error": "In our tests on 74 crystals, 83 quadrupole couplings of various elements lay typically 10% from the measured ones, and within 25% four times in five, though small ones can be far off."}, "notes": ["The gradients are for atoms at rest. Vzz is the tensor's principal value of largest size.", "Spin–orbit coupling is left out, which can move the gradients at and beside Sn. In our tests it moved some heavy elements' by next to nothing, and Bi's in Bi₂Se₃ by over half.", "The remaining notes are on the crystal's structure and ground state.", "r²SCAN puts grey tin, the reference for Sn, about 0.1 eV per atom too far below white tin, the metal (against the real difference in Mehl et al., arXiv:2010.07168). So a metal's formation energy can be about 0.1 eV too high for each Sn atom, as our fit to measured intermetallics also finds, with a wide scatter. That changes its energy above the hull only where elemental Sn is a competing phase."], "caution": "The crystal's structure or ground state is in some doubt; see the notes after the results.", "structure": {"cell": {"a": 4.739}, "sites": [["Ca", "1a", 0, 0, 0], ["Sn", "3c", 0, 0.5, 0.5]], "relaxed_in": "r²SCAN", "starting_structure": "a measured one from the Crystallography Open Database"}, "values": {"sites": {"Ca": {"Vzz_1e21_V_per_m2": 0.0}, "Sn": {"Vzz_1e21_V_per_m2": 12.8, "asymmetry": 0.0, "Vzz_axis": "along ⟨100⟩"}}}, "ground_state": {"method": "r²SCAN", "program": "dft", "energy_above_hull_meV_per_atom": 53, "magnetic_order": "none"}, "notes_on_the_results": {"notes": ["Among the atoms of Sn, Vzz lies along 3 different directions.", "By Löwdin's projections, Sn's p orbital along the axis of Vzz holds 0.72 electrons, and the two across it 0.91 each on average. These counts move charge from anions to cations, so they compare only between sites with like neighbours, and to about 0.03 electron. In our tests an imbalance of under 0.2 electron followed the gradient poorly.", "The remaining notes are on the crystal's structure and ground state.", "Learned potentials relaxed some other structures of this formula and put them higher, and DFT didn't calculate them, so one may still be lower."]}, "run_times": {"this_property": ["r²SCAN single point with electric field gradients, 2 runs (4 atoms): 8 s (3,456 k-points) and 17 s (9,826 k-points) on 4 vCPUs (AMD EPYC).", "r²SCAN single point (4 atoms, 2,048 k-points): 6 s on 4 vCPUs (AMD EPYC).", "Together these used 2.1 vCPU-minutes."]}}